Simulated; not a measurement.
{"formula": "RbTlBeF4", "space_group": "P2_1/m", "property": "band gap", "method": {"name": "HSE06, without phonons or spin–orbit coupling, but for the values that name the coupling", "program": "dft", "known_error": "In our tests on ten halides of Tl or Pb, HSE06 without spin–orbit coupling missed the measured gap by 0.3 eV on average, either way."}, "notes": ["HSE06's band edges were sought on its k-mesh, at points where the ground state's bands lie at or near their edges, and where its own levels pointed to a narrower gap. So a place that symmetry doesn't fix is usually taken from those bands, and is only rough.", "The change that spin–orbit coupling makes to the gap is from HSE06 made self-consistent with it.", "In our tests on five halides of Tl or Pb, HSE06's gap with the coupling was 0.4 to 1.0 eV narrower than the measured one.", "Coordinates of k are in the reciprocal axes of the conventional cell."], "values": {"band_gap_eV": 6.1, "gap_type": "indirect", "valence_top_at": "near k = (0, 0.3, 0.5)", "conduction_bottom_at": "zone-boundary point k = (0, 0, 0.5)", "least_direct_gap_eV": 6.14, "least_direct_gap_at": "near k = (0, 0.13, 0.5)", "band_gap_with_spin_orbit_eV": 5.92, "gap_type_with_spin_orbit": "indirect, but nearly direct", "least_direct_gap_with_spin_orbit_eV": 5.94}, "structure": {"cell": {"a": 5.767, "b": 5.709, "c": 7.965, "beta": 105.98}, "sites": [["Rb", "2e", 0.2146, 0.25, 0.0228], ["Tl", "2e", 0.297, 0.25, 0.5545], ["Be", "2e", 0.8081, 0.25, 0.2317], ["F", "2e", 0.6029, 0.25, 0.321], ["F", "2e", 0.7067, 0.25, 0.0298], ["F", "4f", 0.0269, 0.5309, 0.7135]], "relaxed_in": "r²SCAN", "starting_structure": "a calculated one from the Alexandria database"}, "ground_state": {"method": "r²SCAN", "program": "dft", "energy_above_hull_meV_per_atom": 24, "band_gap_eV": 5.41, "band_gap_with_spin_orbit_eV": 5.21, "magnetic_order": "none"}, "run_times": {"this_property": ["HSE06 single point with band energies, 2 runs (14 atoms): 13 s (18 k-points, bands at 2 k-points) and 14 s (24 k-points, bands at 6 k-points) on 16 vCPUs (Intel Xeon).", "HSE06+SOC single point with band energies (14 atoms, 18 k-points, bands at 2 k-points): 54 s on 16 vCPUs (Intel Xeon).", "Together these used 22 vCPU-minutes."]}}